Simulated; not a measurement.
{"series": "recombinative desorption, as the reaction changes (crystal: Ge; face: (001)-2×1; cover of the other sites: none; site: the two atoms of one dimer; site's atoms: Ge and Sn)", "what_changes": "the reaction", "about": "These values are gathered from the members' own records, and the series may have further members that aren't given here. A pair of members is compared in the methods that have both. The methods disagree on it if two put it in opposite orders, each by more than any stated margin, and it's otherwise too close to tell if one is within that margin. Signs are counted likewise. A percentage is null where the mean size is within the margin. Agreement between methods doesn't show that they're right.", "quantities": [{"quantity": "the barrier from the lowest earlier minimum on the surface to the saddle, in eV", "methods_and_checks": ["Plane-wave PAW DFT on slabs in the DFT code, with no zero-point terms. A learned potential proposed the structures, r²SCAN+rVV10 converged them, and any other method is a single point on those. This sort of step missed our check against measurements. Against 6 measured barriers to the desorption of H₂ from Si, Ge and diamond, and of HCl and HBr from Ge, with zero-point terms added and the lowest of our mechanisms for each, r²SCAN+rVV10 was off by 0.33 eV on average (15% of their mean size), and too high in 4. On the same structures the error was 0.34 eV (15%) in HSE06-D3(BJ), 0.43 eV (19%) in rev-vdW-DF2, 0.49 eV (21%) in RPBE. Of 8 differences over 0.3 eV between those cases, r²SCAN+rVV10 had the right sign in 8, and was off by 0.63 eV (39%) on average. Most of the references rest on desorption peaks with an assumed prefactor, and are uncertain by about 15%. The largest misses, on diamond, are each for one mechanism. RPBE has no dispersion term, so can put a state that dispersion binds, as it does a large adsorbed molecule, far too high. The methods' agreement is therefore also counted without it."], "members": [{"member": "Br* + H* → HBr(g), at the two atoms of one dimer (Ge–Br and Sn–H)", "r²SCAN+rVV10": 1.41, "HSE06-D3(BJ)": 1.46, "rev-vdW-DF2": 1.17, "RPBE": 1.19}, {"member": "CH₃* + H* → CH₄(g), at the two atoms of one dimer (Ge–CH₃ and Sn–H)", "note": "Its own record lists a doubt.", "r²SCAN+rVV10": 1.81, "HSE06-D3(BJ)": 1.84, "rev-vdW-DF2": 1.55, "RPBE": 1.59}, {"member": "Cl* + H* → HCl(g), at the two atoms of one dimer (Ge–Cl and Sn–H)", "r²SCAN+rVV10": 1.44, "HSE06-D3(BJ)": 1.53, "rev-vdW-DF2": 1.23, "RPBE": 1.28}, {"member": "F* + H* → HF(g), at the two atoms of one dimer (Ge–F and Sn–H)", "r²SCAN+rVV10": 1.62, "HSE06-D3(BJ)": 1.7, "rev-vdW-DF2": 1.4, "RPBE": 1.49}, {"member": "H* + Br* → HBr(g), at the two atoms of one dimer (Ge–H and Sn–Br)", "note": "Only a part of the step has a saddle."}, {"member": "H* + Cl* → HCl(g), at the two atoms of one dimer (Ge–H and Sn–Cl)", "r²SCAN+rVV10": 1.6, "HSE06-D3(BJ)": 1.61, "rev-vdW-DF2": 1.35, "RPBE": 1.41}, {"member": "H* + H* → H₂(g), at the two atoms of one dimer (Ge–H and Sn–H)", "note": "Its own record lists a doubt.", "r²SCAN+rVV10": 1.55, "HSE06-D3(BJ)": 1.57, "rev-vdW-DF2": 1.29, "RPBE": 1.32}, {"member": "I* + H* → HI(g), at the two atoms of one dimer (Ge–I and Sn–H)", "r²SCAN+rVV10": 1.41, "HSE06-D3(BJ)": 1.41, "rev-vdW-DF2": 1.15, "RPBE": 1.15}], "agreement": {"margin": 0.03, "all methods but RPBE": {"on_each_member's_sign": {"agree": 7, "disagree": 0}, "on_each_pair's_order": {"agree": 17, "disagree": 0, "too_close_to_tell": 4}}, "all methods": {"on_each_member's_sign": {"agree": 7, "disagree": 0}, "on_each_pair's_order": {"agree": 17, "disagree": 0, "too_close_to_tell": 4}}, "HSE06-D3(BJ) against r²SCAN+rVV10": {"on_each_member's_sign": {"agree": 7, "disagree": 0}, "on_each_pair's_order": {"agree": 17, "disagree": 0, "too_close_to_tell": 4}, "mean_difference": 0.04, "mean_absolute_difference_as_percent_of_the_mean_size": 2.6, "mean_absolute_difference_in_changes_between_members_as_percent_of_their_mean_size": 24.7}, "rev-vdW-DF2 against r²SCAN+rVV10": {"on_each_member's_sign": {"agree": 7, "disagree": 0}, "on_each_pair's_order": {"agree": 17, "disagree": 0, "too_close_to_tell": 4}, "mean_difference": -0.243, "mean_absolute_difference_as_percent_of_the_mean_size": 15.7, "mean_absolute_difference_in_changes_between_members_as_percent_of_their_mean_size": 14.0}, "RPBE against r²SCAN+rVV10": {"on_each_member's_sign": {"agree": 7, "disagree": 0}, "on_each_pair's_order": {"agree": 17, "disagree": 0, "too_close_to_tell": 4}, "mean_difference": -0.201, "mean_absolute_difference_as_percent_of_the_mean_size": 13.0, "mean_absolute_difference_in_changes_between_members_as_percent_of_their_mean_size": 31.5}}}, {"quantity": "the largest rise on the whole way from the reactants to the products, any desorption included, in eV", "methods_and_checks": ["Plane-wave PAW DFT on slabs in the DFT code, with no zero-point terms. A learned potential proposed the structures, r²SCAN+rVV10 converged them, and any other method is a single point on those. This sort of step missed our check against measurements. Against 6 measured barriers to the desorption of H₂ from Si, Ge and diamond, and of HCl and HBr from Ge, with zero-point terms added and the lowest of our mechanisms for each, r²SCAN+rVV10 was off by 0.33 eV on average (15% of their mean size), and too high in 4. On the same structures the error was 0.34 eV (15%) in HSE06-D3(BJ), 0.43 eV (19%) in rev-vdW-DF2, 0.49 eV (21%) in RPBE. Of 8 differences over 0.3 eV between those cases, r²SCAN+rVV10 had the right sign in 8, and was off by 0.63 eV (39%) on average. Most of the references rest on desorption peaks with an assumed prefactor, and are uncertain by about 15%. The largest misses, on diamond, are each for one mechanism. RPBE has no dispersion term, so can put a state that dispersion binds, as it does a large adsorbed molecule, far too high. The methods' agreement is therefore also counted without it."], "members": [{"member": "Br* + H* → HBr(g), at the two atoms of one dimer (Ge–Br and Sn–H)", "r²SCAN+rVV10": 1.75, "HSE06-D3(BJ)": 1.77, "rev-vdW-DF2": 1.41, "RPBE": 1.19}, {"member": "CH₃* + H* → CH₄(g), at the two atoms of one dimer (Ge–CH₃ and Sn–H)", "note": "Its own record lists a doubt.", "r²SCAN+rVV10": 1.81, "HSE06-D3(BJ)": 1.84, "rev-vdW-DF2": 1.55, "RPBE": 1.59}, {"member": "Cl* + H* → HCl(g), at the two atoms of one dimer (Ge–Cl and Sn–H)", "r²SCAN+rVV10": 1.56, "HSE06-D3(BJ)": 1.53, "rev-vdW-DF2": 1.23, "RPBE": 1.28}, {"member": "F* + H* → HF(g), at the two atoms of one dimer (Ge–F and Sn–H)", "r²SCAN+rVV10": 1.62, "HSE06-D3(BJ)": 1.7, "rev-vdW-DF2": 1.4, "RPBE": 1.49}, {"member": "H* + Br* → HBr(g), at the two atoms of one dimer (Ge–H and Sn–Br)", "note": "Its own record lists a doubt.", "r²SCAN+rVV10": 2.0, "HSE06-D3(BJ)": 1.98, "rev-vdW-DF2": 1.64, "RPBE": 1.62}, {"member": "H* + Cl* → HCl(g), at the two atoms of one dimer (Ge–H and Sn–Cl)", "r²SCAN+rVV10": 1.79, "HSE06-D3(BJ)": 1.72, "rev-vdW-DF2": 1.4, "RPBE": 1.41}, {"member": "H* + H* → H₂(g), at the two atoms of one dimer (Ge–H and Sn–H)", "note": "Its own record lists a doubt.", "r²SCAN+rVV10": 1.55, "HSE06-D3(BJ)": 1.57, "rev-vdW-DF2": 1.29, "RPBE": 1.32}, {"member": "I* + H* → HI(g), at the two atoms of one dimer (Ge–I and Sn–H)", "r²SCAN+rVV10": 1.9, "HSE06-D3(BJ)": 1.98, "rev-vdW-DF2": 1.54, "RPBE": 1.15}], "agreement": {"margin": 0.03, "all methods but RPBE": {"on_each_member's_sign": {"agree": 8, "disagree": 0}, "on_each_pair's_order": {"agree": 21, "disagree": 1, "too_close_to_tell": 6}}, "all methods": {"on_each_member's_sign": {"agree": 8, "disagree": 0}, "on_each_pair's_order": {"agree": 13, "disagree": 11, "too_close_to_tell": 4}}, "HSE06-D3(BJ) against r²SCAN+rVV10": {"on_each_member's_sign": {"agree": 8, "disagree": 0}, "on_each_pair's_order": {"agree": 23, "disagree": 1, "too_close_to_tell": 4}, "mean_difference": 0.0137, "mean_absolute_difference_as_percent_of_the_mean_size": 2.5, "mean_absolute_difference_in_changes_between_members_as_percent_of_their_mean_size": 32.1}, "rev-vdW-DF2 against r²SCAN+rVV10": {"on_each_member's_sign": {"agree": 8, "disagree": 0}, "on_each_pair's_order": {"agree": 22, "disagree": 0, "too_close_to_tell": 6}, "mean_difference": -0.315, "mean_absolute_difference_as_percent_of_the_mean_size": 18.0, "mean_absolute_difference_in_changes_between_members_as_percent_of_their_mean_size": 36.6}, "RPBE against r²SCAN+rVV10": {"on_each_member's_sign": {"agree": 8, "disagree": 0}, "on_each_pair's_order": {"agree": 15, "disagree": 10, "too_close_to_tell": 3}, "mean_difference": -0.366, "mean_absolute_difference_as_percent_of_the_mean_size": 21.0, "mean_absolute_difference_in_changes_between_members_as_percent_of_their_mean_size": 120.7}}}, {"quantity": "the reaction energy, in eV", "methods_and_checks": ["Plane-wave PAW DFT on slabs in the DFT code, with no zero-point terms. A learned potential proposed the structures, r²SCAN+rVV10 converged them, and any other method is a single point on those. This sort of step missed our check against measurements. Against 6 measured barriers to the desorption of H₂ from Si, Ge and diamond, and of HCl and HBr from Ge, with zero-point terms added and the lowest of our mechanisms for each, r²SCAN+rVV10 was off by 0.33 eV on average (15% of their mean size), and too high in 4. On the same structures the error was 0.34 eV (15%) in HSE06-D3(BJ), 0.43 eV (19%) in rev-vdW-DF2, 0.49 eV (21%) in RPBE. Of 8 differences over 0.3 eV between those cases, r²SCAN+rVV10 had the right sign in 8, and was off by 0.63 eV (39%) on average. Most of the references rest on desorption peaks with an assumed prefactor, and are uncertain by about 15%. The largest misses, on diamond, are each for one mechanism. RPBE has no dispersion term, so can put a state that dispersion binds, as it does a large adsorbed molecule, far too high. The methods' agreement is therefore also counted without it."], "members": [{"member": "Br* + H* → HBr(g), at the two atoms of one dimer (Ge–Br and Sn–H)", "r²SCAN+rVV10": 1.75, "HSE06-D3(BJ)": 1.77, "rev-vdW-DF2": 1.41, "RPBE": 1.06}, {"member": "CH₃* + H* → CH₄(g), at the two atoms of one dimer (Ge–CH₃ and Sn–H)", "note": "Its own record lists a doubt.", "r²SCAN+rVV10": 0.51, "HSE06-D3(BJ)": 0.49, "rev-vdW-DF2": 0.15, "RPBE": -0.18}, {"member": "Cl* + H* → HCl(g), at the two atoms of one dimer (Ge–Cl and Sn–H)", "r²SCAN+rVV10": 1.56, "HSE06-D3(BJ)": 1.53, "rev-vdW-DF2": 1.22, "RPBE": 0.91}, {"member": "F* + H* → HF(g), at the two atoms of one dimer (Ge–F and Sn–H)", "r²SCAN+rVV10": 1.23, "HSE06-D3(BJ)": 1.04, "rev-vdW-DF2": 0.88, "RPBE": 0.66}, {"member": "H* + Br* → HBr(g), at the two atoms of one dimer (Ge–H and Sn–Br)", "note": "Its own record lists a doubt.", "r²SCAN+rVV10": 2.0, "HSE06-D3(BJ)": 1.98, "rev-vdW-DF2": 1.6, "RPBE": 1.33}, {"member": "H* + Cl* → HCl(g), at the two atoms of one dimer (Ge–H and Sn–Cl)", "r²SCAN+rVV10": 1.79, "HSE06-D3(BJ)": 1.72, "rev-vdW-DF2": 1.4, "RPBE": 1.14}, {"member": "H* + H* → H₂(g), at the two atoms of one dimer (Ge–H and Sn–H)", "note": "Its own record lists a doubt.", "r²SCAN+rVV10": 0.86, "HSE06-D3(BJ)": 0.84, "rev-vdW-DF2": 0.46, "RPBE": 0.32}, {"member": "I* + H* → HI(g), at the two atoms of one dimer (Ge–I and Sn–H)", "r²SCAN+rVV10": 1.9, "HSE06-D3(BJ)": 1.98, "rev-vdW-DF2": 1.54, "RPBE": 1.14}], "agreement": {"margin": 0.03, "all methods but RPBE": {"on_each_member's_sign": {"agree": 8, "disagree": 0}, "on_each_pair's_order": {"agree": 26, "disagree": 1, "too_close_to_tell": 1}}, "all methods": {"on_each_member's_sign": {"agree": 7, "disagree": 1}, "on_each_pair's_order": {"agree": 25, "disagree": 1, "too_close_to_tell": 2}}, "HSE06-D3(BJ) against r²SCAN+rVV10": {"on_each_member's_sign": {"agree": 8, "disagree": 0}, "on_each_pair's_order": {"agree": 26, "disagree": 1, "too_close_to_tell": 1}, "mean_difference": -0.0312, "mean_absolute_difference_as_percent_of_the_mean_size": 3.9, "mean_absolute_difference_in_changes_between_members_as_percent_of_their_mean_size": 13.5}, "rev-vdW-DF2 against r²SCAN+rVV10": {"on_each_member's_sign": {"agree": 8, "disagree": 0}, "on_each_pair's_order": {"agree": 27, "disagree": 0, "too_close_to_tell": 1}, "mean_difference": -0.367, "mean_absolute_difference_as_percent_of_the_mean_size": 25.3, "mean_absolute_difference_in_changes_between_members_as_percent_of_their_mean_size": 4.8}, "RPBE against r²SCAN+rVV10": {"on_each_member's_sign": {"agree": 7, "disagree": 1}, "on_each_pair's_order": {"agree": 27, "disagree": 0, "too_close_to_tell": 1}, "mean_difference": -0.652, "mean_absolute_difference_as_percent_of_the_mean_size": 45.0, "mean_absolute_difference_in_changes_between_members_as_percent_of_their_mean_size": 13.0}}}]}